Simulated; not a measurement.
{"formula": "AgCoIO6", "space_group": "C2", "property": "Bader charges", "method": {"name": "r²SCAN, with Bader's analysis of the density", "program": "our DFT code", "known_error": "In our tests on over 100 crystals, our DFT code's and VASP's mean charges of an element differed by 0.01 e in the median, and by about 0.3 e at most, in perchlorates, where our DFT code's match a calculation with all the electrons."}, "notes": ["A Bader charge is not an oxidation state: in a salt it's usually smaller, and in an alloy it also counts how the atoms share the space.", "Our own script averages the atoms' charges, and gives any maximum of the density on a bond between two like atoms of a non-metal or metalloid to those atoms.", "The values leave out spin–orbit coupling.", "The remaining notes are on the crystal's structure and ground state.", "r²SCAN can choose the wrong magnetic order, or give one to a crystal that really has none."], "caution": "The crystal's structure or ground state is in some doubt; see the notes after the results.", "values": {"mean_charges_e": {"Ag": 1.1, "Co": 1.56, "I": 3.49, "O": -1.02}, "mean_basin_volumes_Å3": {"Ag": 15.6, "Co": 7.0, "I": 8.9, "O": 12.3}}, "structure": {"cell": {"a": 5.035, "b": 8.551, "c": 4.919, "beta": 95.67}, "sites": [["Ag", "2a", 0, 0, 0], ["Co", "2b", 0, 0.3348, 0.5], ["I", "2b", 0, 0.6667, 0.5], ["O", "4c", 0.1099, 0.5001, 0.2872], ["O", "4c", 0.167, 0.189, 0.2813], ["O", "4c", 0.1712, 0.8163, 0.2853]], "relaxed_in": "r²SCAN", "starting_structure": "a calculated one from the Alexandria database"}, "ground_state": {"method": "r²SCAN", "program": "our DFT code", "energy_above_hull_meV_per_atom": 9, "magnetic_order": "antiferromagnetic"}, "notes_on_the_results": {"notes": ["The remaining notes are on the crystal's structure and ground state.", "The crystal's relaxation began in space group P312 with 9 atoms in the primitive cell, and didn't keep that symmetry.", "The ground state's band edges weren't searched for again with spin–orbit coupling, so its gap with that may be too wide.", "Without a U, the gap in r²SCAN of a compound with moments on an open d shell can be several times too narrow."]}, "run_times": {"this_property": ["Our DFT code, r²SCAN single point with Bader charges (36 atoms, 360 k-points, spin-polarised): 6.5 min on 16 vCPUs (AMD EPYC)."]}}